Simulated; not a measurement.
{"formula": "Sc6Sn2Sb", "space_group": "P-62m", "property": "magnetic ground state among collinear orders", "method": {"name": "r²SCAN", "program": "dft", "known_error": "On metals with no moment on V to Ni or in an f shell in our tests, it told rightly whether a magnet has a net moment or is an antiferromagnet in 4 of 7, gave moments to 7 of 18 that have no magnetic order, and made weak magnets' moments several times too large. Its competing phases and elements may have used any of our builds. Put on one zero, their energies agreed within 0.13 meV per atom in nine of ten, but about one magnetic run in fifty ended in another state."}, "notes": ["The moments are spins alone, and a site's is that within a sphere whose radius is about 0.4 of its atom's shortest bond.", "A label such as Sc1 counts that element's sites, in the structure's order.", "The values with spin–orbit coupling rest on a further run, with no atom moved and the spins started along c. All the others leave it out.", "r²SCAN can give a metal moments that are too large, or that the real one lacks, and can choose the wrong order."], "caution": "Some of these results are doubtful; see the notes after them.", "values": {"magnetic_order": "ferromagnetic", "kind_of_order_is_decided_in_this_method": false, "net_moment_μB_per_formula_unit": 5.68, "magnetisation_T": 0.31, "site_moments_μB": {"Sc1": 0.52, "Sc2": 0.58, "Sn": -0.05, "Sb": -0.04}, "spin_polarisation_at_fermi_level_percent": -43, "with_spin_orbit": {"sizes_of_spin_moments_μB": {"Sc": 0.56}, "net_spin_moment_μB_per_formula_unit": 5.76}, "without_it_on_the_same_k_points": {"sizes_of_spin_moments_μB": {"Sc": 0.56}, "net_spin_moment_μB_per_formula_unit": 5.75}, "list_of_orders": [{"order": "parallel spins", "energy_meV_per_magnetic_atom": 0}, {"order": "spins opposed in 2/3 of the Sc1–Sc2 pairs at 3.31 Å, 2/3 of the Sc2–Sc2 pairs at 4.05 Å and none at 4.17 Å (0.3 μB on Sc)", "energy_meV_per_magnetic_atom": 13.5}, {"order": "spins opposed in 2/3 of the Sc2–Sc2 pairs at 4.05 Å and none at 4.17 Å (0.3 μB on only half of the Sc)", "energy_meV_per_magnetic_atom": 15.6}, {"order": "spins opposed in all of the Sc1–Sc2 pairs at 3.31 Å, 2/3 of the Sc2–Sc2 pairs at 4.05 Å and none at 4.17 Å (0.3 μB on only 2/3 of the Sc)", "energy_meV_per_magnetic_atom": 17.0}]}, "structure": {"cell": {"a": 7.717, "c": 4.169}, "sites": [["Sc", "3f", 0.2573, 0, 0], ["Sc", "3g", 0.5911, 0, 0.5], ["Sn", "2c", "1/3", "2/3", 0], ["Sb", "1b", 0, 0, 0.5]], "relaxed_in": "r²SCAN", "starting_structure": "a calculated one from the Alexandria database"}, "ground_state": {"method": "r²SCAN", "program": "dft", "energy_above_hull_meV_per_atom": 58}, "notes_on_the_results": {"notes": ["By their coarse meshes of k-points, the list's energies can be several meV off.", "The polarisation is averaged over about 0.1 eV, and is negative since it favours the minority spin.", "The magnetic order is undecided, since the lowest states are too close to rank with confidence. One of them has opposed spins and no net moment, and the values are for another.", "This is the lowest state found from ten collinear starts. The list's distances and energies, per Sc, are from rougher runs with fewer k-points, on the structure relaxed from parallel spins. With the two compared states relaxed and with the full k-points, the best other state lies 3.8 meV per Sc higher. The list leaves out further states, from +24 up.", "The best other state, which lay at +13.5 meV per Sc in the rougher runs, has relaxed into a structure that differs from the ground state's by a strain of up to 3.5% and shifts of up to 0.07 Å. A start with parallel spins that is relaxed from there falls into another state of its spins, and reaches no clearly lower form."]}}